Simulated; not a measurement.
{"formula": "Li2ZnGe", "space_group": "P6_3/mmc", "property": "optical response and colour of a metal", "method": {"name": "r²SCAN", "program": "dft", "known_error": "In our tests on 21 metals, its reflectance near 633 nm missed the measured one by 4 percentage points in the median, but by 19 to 28 in copper, TiN and AuAl₂, and in an earlier test by 38 in VN."}, "notes": ["The spectrum is that of independent particles, without local fields or spin–orbit coupling. The free electrons' damping isn't calculated, but taken as 0.1 eV. The transitions between bands are smeared by 0.1 eV, and their lifetimes, which would smooth peaks and dips, are left out.", "A reflectance is a flat surface's at normal incidence, and the colour is that of its mirror reflection in daylight. They and ε are means over polarisations. The film is free-standing and has that mean ε, and the sunlight is AM1.5G. The sphere is far smaller than the wavelength, and a value for a range is a mean over photon energy.", "The lowest plasmon is taken as the first energy at which ε₁ rises through zero with an ε₂ under 2, or under 5 if that zero is sharp. The strongest peak of energy loss can lie far higher."], "values": {"unscreened_plasma_energy_of_free_electrons_eV": 2.72, "least_unscreened_plasma_energy_over_polarisations_eV": 1.6, "polarisation_of_plasmon_and_onset": "across c", "lowest_plasmon_eV": 0.85, "interband_onset_eV": null, "width_of_clear_window_above_plasmon_eV": 0.0, "reflectance_percent": {"450 nm": 48, "550 nm": 43, "633 nm": 39, "650 nm": 38}, "permittivity_at_633_nm": {"ε1": 17, "ε2": 5.9}, "interband_ε2": {"0.5 eV": 3.2, "0.75 eV": 1.1, "1 eV": 0.43, "1.25 eV": 1.4, "1.5 eV": 3.3, "2 eV": 6.2, "3 eV": 25, "5 eV": 7.2}, "colour_CIELAB": {"L*": 72, "a*": -3, "b*": -6, "C*": 7}, "sunlight_absorbed_by_an_opaque_piece_percent": 61, "daylight_through_a_10_nm_film_percent": 30, "width_of_hyperbolic_range_eV": 0.19, "absorption_of_a_small_sphere_in_water_um2_per_um3": {"400 to 700 nm": 5.3, "700 to 1350 nm": 1.4}, "mean_interband_ε2_from_800_to_2500_nm": 1.5}, "structure": {"cell": {"a": 4.254, "c": 8.253}, "sites": [["Li", "4f", "1/3", "2/3", 0.5834], ["Zn", "2b", 0, 0, 0.25], ["Ge", "2c", "1/3", "2/3", 0.25]], "relaxed_in": "r²SCAN", "starting_structure": "a calculated one from the Materials Project"}, "ground_state": {"method": "r²SCAN", "program": "dft", "energy_above_hull_meV_per_atom": 0, "magnetic_order": "none"}, "notes_on_the_results": {"notes": ["The free electrons' plasma energy is 2.72 eV (3.1 across c and 1.6 along c). The plasmon is given for light polarised across c, where the crystal conducts best. With the transitions between bands, the lowest plasmon lies at 0.85 eV, where that polarisation's ε₁ rises through zero and ε₂, with the free electrons' part, is 2.7. With such a loss a zero counts only if its width is under a fifth of its energy, and this one's width is 0.12 eV, which depends on the assumed damping. By axis, the lowest plasmons are: 0.85 eV across c and 0.53 eV along c.", "Up to 8 eV, the mean ε₂ of the transitions between bands has a local peak of 26 at 3.1 eV. For light polarised across c, the ε₂ of the transitions between bands is already over 1 at 0.3 eV, the lowest energy that is looked at, so no onset is given. But it falls under 1 higher up. Counting only energies below 5 eV, it stays there longest from 0.88 eV, and that stretch ends at 1.15 eV. It is over 1 at the plasmon, so no clear window, in which it would stay under 1, opens there.", "At 633 nm, by axis, ε is 20 + 8.1i across c and 12 + 1.6i along c. Depending on the polarisation, it reflects 42% across c and 31% along c, a contrast of 11 points.", "Between 0.5 and 5 eV, a small sphere of it in water absorbs with its most prominent peak at 0.78 eV, where its cross-section for each volume is 16 μm² per μm³ and ε is −3.2 + 3.5i for the polarisation that absorbs most. By 5 eV that cross-section has risen further, to 51. The sphere's plasmon needs ε₁ near −3.5 and a small ε₂.", "From 0.58 eV to 0.77 eV the crystal is hyperbolic: ε₁ is negative for one polarisation and positive for another, and in both larger in size than ε₂. The loss matters least at 0.62 eV, where ε is −15 + 6.7i across c and 2.6 + 1.1i along c. Its lower end is set by the positive ε₁, and just beyond it ε is 1.3 + 1.4i along c. Its upper end is set by the negative ε₁, and just beyond it ε is −3.2 + 3.5i across c.", "The remaining notes are on the crystal's structure and ground state.", "The crystal's relaxation began in space group P-3m1 with 16 atoms in the primitive cell, and ended within 0.03 Å of the higher symmetry of space group P6_3/mmc."]}, "run_times": {"this_property": ["r²SCAN single point with independent-particle optics (8 atoms, 600 k-points, 40 empty bands): 14 min on 4 vCPUs (AMD EPYC)."]}}